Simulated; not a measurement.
{"formula": "MnPd2Te6", "space_group": "C2/m", "property": "magnetic moments under pressure", "method": {"name": "r²SCAN+rVV10, from cells of slightly less and more volume with the shape and atoms relaxed, at 0 K", "program": "dft", "known_error": "In our tests of r²SCAN on three strongly magnetic metals, the net moment's fall with pressure was within 12% of the measured one in two of them, but three times too small in YFe₂, and in 29 crystals whose d ln m/d ln V was 1 or more, another meta-GGA found no magnetic order in half, and typically differed by a factor of two in the rest."}, "notes": ["Its molecules, chains or layers are only weakly bound to one another, so the modulus, and any slope per GPa, is rough.", "The values leave out spin–orbit coupling.", "The remaining notes are on the crystal's structure and ground state.", "r²SCAN+rVV10 can give a metal moments that are too large, or that the real one lacks, and can choose the wrong order."], "caution": "Some of these results are doubtful; see the notes after them.", "values": {"log_moment_slope_with_log_volume": 0.35, "hydrostatic_bulk_modulus_GPa": 33.2}, "structure": {"cell": {"a": 12.014, "b": 3.979, "c": 11.079, "beta": 115}, "sites": [["Mn", "2a", 0, 0, 0], ["Pd", "4i", 0.3344, 0, 0.6681], ["Te", "4i", 0.0015, 0, 0.7567], ["Te", "4i", 0.3302, 0, 0.9093], ["Te", "4i", 0.3306, 0, 0.4252]], "relaxed_in": "r²SCAN+rVV10", "starting_structure": "a calculated one from the Alexandria database"}, "ground_state": {"method": "r²SCAN+rVV10", "program": "dft", "energy_above_hull_meV_per_atom": 55, "magnetic_order": "ferromagnetic", "kind_of_order_is_decided_in_this_method": false}, "notes_on_the_results": {"notes": ["With 2% less and more volume (steps of 0.02 in ln V), and the shape and atoms relaxed, in the same magnetic order, the pressure changes by +0.69 and −0.64 GPa, which is a bulk modulus of 33.2 GPa. Each 1% of volume changes a by 0.37%, b by 0.30% and c by 0.61%, and the angles too.", "The integral of the spin density's size, which is 0.53 μB per atom, changes by −0.70% when squeezed and by +0.72% when stretched, so d ln m/d ln V is 0.35. The net moment changes by −0.006 and −0.007 μB per formula unit.", "In this method a strain lowers the structure's energy, so it is mechanically unstable, and these results are for it with its symmetry kept.", "The remaining notes are on the crystal's structure and ground state.", "The magnetic order is undecided, since the lowest states are too close to rank with confidence."]}, "run_times": {"this_property": ["r²SCAN+rVV10 relaxation in a fixed cell, 9 runs (9 atoms, 432 k-points, spin-polarised): from 54 s to 1.9 min (both of those: 4 steps) on 16 vCPUs (Intel Xeon), summing to 13 min."]}}